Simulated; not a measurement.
{"material": "amorphous SiO₂/largely crystalline HfO₂ with an oxide layer of 75% Al and 25% Nb", "family": "dipole layers between amorphous silica and largely crystalline hafnia", "design": {"dopant": "Nb", "codopant": "Al", "share": 75}, "added_cations_1e14_per_cm2": {"Al": 5.44, "Nb": 1.81}, "method": "Learned potentials made this structure. NEP89 quenched the two films, and PET-MAD relaxed them, and then, with every mass set to 25 u, melted the middle of the stack at 5000 K, held it at 3200 K for 4.5 ps, cooled it to 1400 K in 9 ps and then to 100 K, and relaxed it. r²SCAN at 500 eV (PAW, Γ point, dipole correction) then relaxed it for up to 12 steps, towards 0.12 eV/Å. Atoms tagged 0 stayed where the potentials put them, and those tagged 2 moved as one body. The undoped stacks' and crystalline oxides' values were calculated beforehand in the DFT code, with the same PAW files. A threshold shift is the vacuum step of a blank, which is the same stack with a layer of HfO₂, less this stack's.", "check_against_measurements": "This method missed its check: for six elements, differences between mean shifts were 0.32 V off, where 0.25 was allowed and predicting no change gives 0.44. That supports a large change's direction, and not its size. The other quantities are unchecked. Measured with Al alone, in other stacks: +40 mV for each 10¹⁴/cm² (Suarez-Segovia et al., IEEE Electron Device Letters), and +0.12 V for 0.56 nm of its oxide (Zheng et al., IEEE Transactions on Electron Devices, 2022). No measured shift was compared for Nb.", "limits": "There is no silicon channel, gate metal or fixed charge, and the layer was put at the interface by hand. The potentials have no explicit long-range electrostatics. PET-MAD's energies favour large dipoles more than r²SCAN's do, so it probably exaggerates differences between layers. The slab's free faces can set its gap. The melt's height is fixed by an assumed volume for each oxide, which the added thickness mostly repeats.", "note": "This is one small glass. Its step scatters from glass to glass by 0.6 to 1.2 V, depending on the layer, so only the mean of many is a prediction. A state's shares are as the DFT code divides it among the atoms, and another division would give other shares.", "zero_of_the_shifts": "The blank only adds HfO₂ to HfO₂, which should shift nothing, yet its vacuum step lies 0.26 ± 0.05 V from that of the stack with no layer, for an unknown cause. So the zero of these shifts is unsure by about that much, and those from the blank were mostly more negative than the measured ones.", "threshold_shift_of_all_cells_V": {"mean": 0.291, "standard_error": 0.074, "cells": 128, "mean_from_the_stack_with_no_layer": 0.556}, "r2SCAN": {"vacuum_step_hafnia_less_silica_eV": -0.847, "slab_gap_eV": 3.275, "highest_filled_state_shares": {"O": 0.94, "Si": 0.0, "Hf": 0.04, "Al": 0.01, "Nb": 0.0}, "lowest_empty_state_shares": {"O": 0.32, "Si": 0.01, "Hf": 0.02, "Al": 0.0, "Nb": 0.64}, "threshold_shift_V": -0.673, "largest_force_left_eV_per_angstrom": 0.123, "dopants": {"Al": {"effective_coordination_number": 3.78, "oxygen_bond_angstrom": 1.753, "share_of_its_oxygens_on_Si": 0.32, "share_of_its_oxygens_on_Hf": 0.74}, "Nb": {"effective_coordination_number": 4.28, "oxygen_bond_angstrom": 1.876, "share_of_its_oxygens_on_Si": 0.38, "share_of_its_oxygens_on_Hf": 0.5}}, "Si_O_Si_bridges": 43, "oxygens_on_one_Si": 10, "O_O_bonds": 0}, "structure_from_the_learned_potentials": {"cell_angstrom": [10.5, 10.5, 29.0], "elements": "O Si O Si O O O Si O O Si Si O O Si Si O Si O Si O O O O O O Si O O Si Si O Si O O O O O O O O O Si O Si Si Si Si O O O O O O O O Si Si O O O O Si Si O O Si O O O O Si O O Hf O Hf O O O O O O O Hf Hf O Hf O O O O O O O O O O O Hf O Hf O O O Hf Hf O Hf O Hf O O O O Hf O O O O O Hf Hf Hf O Hf O Hf O O O O O Hf Hf O Hf Hf Hf O Hf O Hf O Al O Al O O Al O O O O Al O Nb O Nb Al O O O Al O O", "tags": "1001101011100111000101100011100111001000000110010111100010001011001111101211211111111112221221112222222121112221222121212221111122212112222111221111111111111111111111", "positions_angstrom": [[6.464, 1.636, 12.216], [8.084, 5.656, 6.702], [2.458, 1.23, 7.898], [0.006, 9.804, 15.552], [4.085, 6.329, 10.122], [4.621, 7.228, 5.607], [2.507, 3.099, 9.921], [8.967, 0.831, 7.286], [7.772, 6.041, 19.506], [6.553, 8.48, 10.88], [2.159, 1.985, 11.042], [7.81, 8.662, 6.904], [7.625, 8.585, 8.537], [8.175, 6.366, 10.692], [3.092, 6.362, 11.449], [6.829, 9.44, 9.642], [8.011, 5.58, 8.33], [2.859, 3.557, 5.869], [8.404, 7.239, 6.375], [7.449, 7.382, 11.69], [5.014, 1.647, 7.345], [8.699, 8.0, 12.532], [8.885, 2.297, 11.57], [6.356, 9.006, 6.272], [0.539, 3.223, 8.067], [4.599, 8.04, 8.07], [5.131, 2.239, 11.292], [9.745, 4.37, 10.361], [5.04, 3.667, 11.919], [5.016, 5.669, 6.021], [3.93, 6.607, 8.497], [7.661, 0.217, 10.298], [1.237, 7.368, 9.331], [2.978, 5.02, 12.338], [9.648, 1.973, 6.338], [4.716, 5.544, 7.599], [1.432, 0.765, 10.292], [10.43, 6.488, 9.054], [6.643, 5.344, 5.937], [5.637, 10.237, 8.86], [2.336, 6.854, 8.254], [2.965, 3.714, 7.48], [6.07, 1.26, 8.492], [3.655, 1.52, 11.564], [3.137, 7.011, 14.174], [10.417, 3.417, 6.548], [4.815, 8.59, 6.541], [9.466, 9.398, 12.642], [9.85, 0.458, 8.581], [10.117, 9.764, 11.187], [8.364, 0.06, 12.854], [0.973, 2.695, 11.897], [1.696, 6.96, 10.831], [3.967, 4.629, 5.274], [7.546, 1.38, 7.844], [0.984, 8.976, 9.146], [7.906, 1.027, 11.668], [3.644, 0.997, 6.756], [3.87, 9.921, 6.326], [9.304, 4.615, 6.317], [3.155, 8.211, 15.225], [1.226, 3.705, 5.565], [9.106, 5.682, 9.577], [10.034, 3.459, 11.679], [8.76, 9.914, 6.498], [3.258, 1.998, 5.509], [0.277, 10.27, 9.765], [4.38, 5.918, 14.579], [5.73, 2.176, 9.796], [9.938, 4.339, 13.054], [10.35, 9.332, 13.996], [2.073, 2.758, 8.433], [6.426, 4.295, 13.984], [3.133, 9.239, 21.904], [4.752, 9.875, 17.548], [8.484, 8.497, 20.092], [1.381, 8.125, 22.19], [2.013, 5.314, 19.686], [1.402, 7.814, 20.095], [4.337, 0.765, 19.022], [6.655, 6.566, 15.715], [9.439, 2.261, 17.301], [5.337, 2.866, 20.022], [2.027, 2.098, 17.779], [2.359, 1.046, 19.446], [3.139, 6.943, 19.475], [0.566, 0.125, 19.039], [10.132, 0.212, 23.292], [8.38, 4.309, 23.718], [4.879, 4.309, 23.726], [6.854, 4.66, 17.586], [8.383, 1.504, 23.667], [1.384, 9.563, 23.716], [4.793, 7.975, 20.172], [3.018, 6.48, 17.37], [6.534, 1.628, 17.322], [10.131, 9.239, 21.903], [8.38, 9.561, 23.718], [4.881, 6.752, 23.669], [3.133, 5.459, 23.294], [10.128, 1.462, 21.708], [3.133, 0.208, 23.295], [1.378, 6.753, 23.661], [8.044, 2.864, 19.978], [1.377, 1.505, 23.665], [9.858, 2.134, 19.143], [0.233, 5.939, 19.853], [9.806, 4.515, 18.707], [6.632, 0.21, 23.295], [3.134, 3.989, 21.904], [8.38, 2.874, 22.192], [9.161, 10.203, 16.415], [6.627, 3.99, 21.905], [3.133, 1.462, 21.712], [4.882, 9.56, 23.722], [8.698, 5.782, 17.594], [6.626, 6.713, 21.713], [5.459, 7.705, 17.639], [6.629, 9.241, 21.902], [1.248, 2.547, 20.116], [10.131, 6.712, 21.708], [8.38, 8.125, 22.192], [6.63, 5.458, 23.296], [9.59, 9.224, 18.545], [10.155, 7.084, 18.346], [4.182, 3.945, 13.703], [8.51, 0.5, 19.084], [4.932, 5.625, 17.041], [1.384, 4.311, 23.718], [3.132, 6.712, 21.711], [4.885, 1.503, 23.671], [9.507, 5.691, 15.688], [8.383, 6.75, 23.662], [6.528, 4.42, 19.569], [6.667, 7.809, 19.431], [10.132, 3.987, 21.903], [4.881, 8.122, 22.194], [1.383, 2.874, 22.191], [10.132, 5.459, 23.292], [6.058, 9.676, 16.004], [6.532, 1.199, 19.482], [6.425, 6.776, 12.715], [4.88, 2.872, 22.195], [6.63, 1.464, 21.711], [6.804, 2.588, 13.909], [8.028, 1.975, 14.879], [2.308, 8.029, 16.749], [2.709, 2.785, 14.304], [4.893, 5.532, 19.081], [5.185, 2.186, 16.233], [3.411, 7.472, 12.648], [1.716, 6.182, 14.472], [5.23, 2.188, 14.475], [4.44, 3.794, 16.405], [8.228, 1.342, 16.464], [0.665, 8.684, 16.52], [2.162, 1.948, 15.926], [0.859, 3.592, 15.764], [0.305, 4.907, 14.683], [6.72, 8.167, 16.422], [3.01, 8.989, 18.05], [6.3, 9.771, 18.917], [3.837, 0.981, 16.331], [6.243, 5.972, 14.166], [8.024, 7.939, 17.573], [1.008, 0.596, 15.432]]}, "structure_after_r2SCAN": {"cell_angstrom": [10.5, 10.5, 29.0], "elements": "O Si O Si O O O Si O O Si Si O O Si Si O Si O Si O O O O O O Si O O Si Si O Si O O O O O O O O O Si O Si Si Si Si O O O O O O O O Si Si O O O O Si Si O O Si O O O O Si O O Hf O Hf O O O O O O O Hf Hf O Hf O O O O O O O O O O O Hf O Hf O O O Hf Hf O Hf O Hf O O O O Hf O O O O O Hf Hf Hf O Hf O Hf O O O O O Hf Hf O Hf Hf Hf O Hf O Hf O Al O Al O O Al O O O O Al O Nb O Nb Al O O O Al O O", "tags": "1001101011100111000101100011100111001000000110010111100010001011001111101211211111111112221221112222222121112221222121212221111122212112222111221111111111111111111111", "positions_angstrom": [[6.369, 1.731, 12.172], [8.084, 5.656, 6.702], [2.458, 1.23, 7.898], [-0.288, 10.1, 15.464], [4.095, 6.371, 10.115], [4.621, 7.228, 5.607], [2.468, 3.103, 9.923], [8.967, 0.831, 7.286], [7.293, 6.344, 19.262], [6.555, 8.518, 10.878], [2.091, 2.0, 11.053], [7.81, 8.662, 6.904], [7.625, 8.585, 8.537], [8.207, 6.423, 10.67], [3.101, 6.493, 11.423], [6.838, 9.466, 9.639], [8.011, 5.58, 8.33], [2.859, 3.557, 5.869], [8.404, 7.239, 6.375], [7.404, 7.373, 11.669], [5.014, 1.647, 7.345], [8.608, 7.999, 12.58], [8.819, 2.325, 11.584], [6.356, 9.006, 6.272], [0.539, 3.223, 8.067], [4.599, 8.04, 8.07], [5.037, 2.31, 11.264], [9.682, 4.349, 10.295], [4.944, 3.727, 11.934], [5.016, 5.669, 6.021], [3.93, 6.607, 8.497], [7.612, 0.294, 10.262], [1.228, 7.378, 9.314], [2.931, 5.19, 12.343], [9.648, 1.973, 6.338], [4.716, 5.544, 7.599], [1.375, 0.759, 10.325], [10.43, 6.488, 9.054], [6.643, 5.344, 5.937], [5.637, 10.237, 8.86], [2.336, 6.854, 8.254], [2.965, 3.714, 7.48], [6.07, 1.26, 8.492], [3.592, 1.545, 11.547], [3.048, 7.28, 14.081], [10.417, 3.417, 6.548], [4.815, 8.59, 6.541], [9.319, 9.435, 12.597], [9.85, 0.458, 8.581], [9.999, 9.739, 11.142], [8.165, 0.041, 12.789], [0.889, 2.739, 11.857], [1.686, 7.024, 10.82], [3.967, 4.629, 5.274], [7.546, 1.38, 7.844], [0.984, 8.976, 9.146], [7.799, 1.091, 11.654], [3.644, 0.997, 6.756], [3.87, 9.921, 6.326], [9.304, 4.615, 6.317], [2.941, 8.51, 15.094], [1.226, 3.705, 5.565], [9.099, 5.698, 9.564], [9.956, 3.493, 11.648], [8.76, 9.914, 6.498], [3.258, 1.998, 5.509], [0.244, 10.255, 9.77], [4.285, 6.22, 14.608], [5.656, 2.206, 9.768], [9.837, 4.466, 12.955], [10.209, 9.548, 13.929], [2.073, 2.758, 8.433], [6.22, 4.447, 14.117], [2.587, 9.703, 21.645], [4.286, 10.09, 17.348], [7.981, 8.816, 19.892], [0.834, 8.589, 21.931], [1.402, 5.746, 19.509], [0.786, 8.309, 19.82], [3.905, 0.994, 18.853], [6.919, 7.038, 15.396], [9.147, 2.512, 17.102], [4.815, 3.204, 19.737], [1.849, 2.544, 17.623], [1.948, 1.515, 19.295], [2.538, 7.374, 19.291], [0.21, 0.548, 18.874], [9.585, 0.676, 23.034], [7.834, 4.774, 23.46], [4.333, 4.773, 23.467], [6.29, 5.063, 17.297], [7.836, 1.968, 23.408], [0.837, 10.028, 23.457], [4.271, 8.357, 19.889], [2.458, 6.675, 17.166], [6.215, 1.971, 17.167], [9.584, 9.704, 21.644], [7.833, 10.026, 23.459], [4.334, 7.216, 23.41], [2.586, 5.923, 23.036], [9.582, 1.926, 21.449], [2.587, 0.673, 23.036], [0.832, 7.218, 23.402], [7.531, 3.225, 19.746], [0.831, 1.969, 23.406], [9.387, 2.532, 18.969], [-0.412, 6.237, 19.618], [9.231, 4.842, 18.427], [6.085, 0.674, 23.036], [2.587, 4.454, 21.645], [7.833, 3.338, 21.934], [8.842, 10.445, 16.302], [6.081, 4.455, 21.646], [2.586, 1.927, 21.454], [4.335, 10.025, 23.463], [8.177, 6.228, 17.24], [6.079, 7.177, 21.454], [5.083, 7.811, 17.276], [6.082, 9.705, 21.644], [0.739, 3.017, 19.867], [9.584, 7.176, 21.449], [7.833, 8.589, 21.933], [6.083, 5.923, 23.038], [9.245, 9.548, 18.478], [9.652, 7.392, 18.096], [4.024, 4.108, 13.713], [8.09, 0.822, 18.922], [4.291, 5.821, 16.971], [0.837, 4.776, 23.459], [2.586, 7.177, 21.452], [4.338, 1.968, 23.412], [9.361, 5.962, 15.523], [7.836, 7.215, 23.403], [6.068, 4.714, 19.284], [6.185, 8.092, 19.206], [9.586, 4.452, 21.644], [4.335, 8.587, 21.935], [0.836, 3.338, 21.932], [9.586, 5.924, 23.033], [5.667, 9.984, 15.862], [6.053, 1.472, 19.278], [6.322, 6.668, 12.558], [4.334, 3.337, 21.936], [6.083, 1.929, 21.452], [6.59, 2.749, 13.815], [7.84, 2.086, 14.7], [1.922, 8.237, 16.498], [2.485, 2.929, 14.111], [4.353, 5.826, 18.96], [4.848, 2.367, 16.078], [3.437, 7.656, 12.558], [1.6, 6.48, 14.306], [5.015, 2.303, 14.346], [3.978, 3.949, 16.123], [7.923, 1.572, 16.33], [0.342, 8.955, 16.394], [1.878, 2.273, 15.787], [0.73, 3.959, 15.642], [0.158, 5.224, 14.525], [6.392, 8.49, 16.194], [2.608, 9.118, 17.851], [5.859, 10.046, 18.659], [3.498, 1.187, 16.184], [6.166, 6.149, 14.15], [7.574, 8.333, 17.475], [0.679, 0.915, 15.39]]}, "run_times": ["melt and quench of 2 cells with the learned potential PET-MAD, 64 runs (166 atoms): 2,433 to 7,485 s each on 4 vCPUs (AMD EPYC, Intel Xeon).", "r²SCAN relaxation, 128 runs (166 atoms): 93 to 1,123 s each on 16 vCPUs (AMD EPYC, Intel Xeon).", "HSE06 single point, 4 runs (166 atoms): 483 to 681 s each on 16 vCPUs (AMD EPYC)."]}